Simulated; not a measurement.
{"formula": "C5H5CoN5O3", "space_group": "P-1", "property": "orbital make-up of the electronic states", "method": {"name": "r²SCAN+rVV10, with Löwdin's projections of the states", "program": "our DFT code", "known_error": "In our tests on 61 crystals, our DFT code and VASP agreed within 0.05 eV on a centre and 1 point on a share nine times in ten, but another choice of orbitals often changes a share by 10 to 60% of itself, and typically moves a centre by 0.1 eV, or by 0.3 for an early metal's d and 0.7 for a metal's p."}, "notes": ["Our DFT code projects the states on free atoms' orbitals, made orthogonal by Löwdin's method, and our own script averages over energy, so counts and shares are approximate.", "A shell's centre is the mean energy of the middle 80% of its filled states, over all its element's atoms, and its marks are the means around their 10% and 90% points. Its count includes its share of the bonds, so a formally empty shell has one too.", "What a shell has below the lowest energy that is counted, as in the 2s bands of N, O and F, is left out, so its count can be short.", "Energies are from the valence-band top, and states are counted down to −12 eV. A shell may have gaps between its marks, so its centre is a mean and needn't be a level. Weight in a distant band can pull a mark far out, and the centre too.", "The shares of the highest filled and the lowest empty state are means over any states that are degenerate with them. Those within 0.3 eV can differ, since a flatter band nearby can outweigh that state.", "The rest of the states lies in shells that aren't named, such as most elements' outer s, or in no orbital, as between the atoms. Most metals' empty p shells aren't projected on, so their neighbours' counts and shares take in part of that weight.", "The remaining notes are on the crystal's structure and ground state.", "r²SCAN makes azides too stable beside N₂. So an azide can seem stable though the real one would release energy by giving off N₂.", "Without a U, the gap in r²SCAN+rVV10 of a compound with moments on an open d shell can be several times too narrow.", "r²SCAN+rVV10 can choose the wrong magnetic order, or give one to a crystal that really has none."], "values": {"filled_shells": {"Co 3d": {"electrons_per_atom": 7.2, "centre_eV": -2.07, "lower_mark_eV": -5.2, "upper_mark_eV": -0.3}, "C 2p": {"electrons_per_atom": 2.2, "centre_eV": -6.43, "lower_mark_eV": -9.8, "upper_mark_eV": -2.6}, "O 2p": {"electrons_per_atom": 4.8, "centre_eV": -4.81, "lower_mark_eV": -8.9, "upper_mark_eV": -2.1}, "N 2p": {"electrons_per_atom": 3.2, "centre_eV": -5.48, "lower_mark_eV": -8.8, "upper_mark_eV": -1.3}, "H 1s": {"electrons_per_atom": 0.5, "centre_eV": -7.57, "lower_mark_eV": -9.8, "upper_mark_eV": -4.7}}, "shares_within_0.3_eV_of_the_valence_band_top_percent": {"Co 3d": 74, "N 2p": 17, "O 2p": 4, "C 2p": 4, "the rest": 1}, "shares_within_0.3_eV_of_the_conduction_band_bottom_percent": {"Co 3d": 36, "N 2p": 31, "C 2p": 25, "O 2p": 5, "the rest": 3}, "shares_of_the_highest_filled_state_percent": {"Co 3d": 66, "N 2p": 26, "O 2p": 4, "C 2p": 2, "the rest": 2}, "shares_of_the_lowest_empty_state_percent": {"N 2p": 42, "C 2p": 39, "Co 3d": 8, "O 2p": 7, "H 1s": 1, "the rest": 4}}, "structure": {"cell": {"a": 6.96, "b": 6.993, "c": 7.957, "alpha": 105.83, "beta": 95.57, "gamma": 101.64}, "sites": [["Co", "2i", 0.0613, 0.0427, 0.2179], ["C", "2i", 0.2697, 0.7711, 0.3375], ["C", "2i", 0.3022, 0.8096, 0.7923], ["C", "2i", 0.3792, 0.1054, 0.7169], ["C", "2i", 0.4247, 0.9108, 0.279], ["C", "2i", 0.4985, 0.797, 0.8017], ["O", "2i", 0.097, 0.8083, 0.3266], ["O", "2i", 0.1374, 0.292, 0.4456], ["O", "2i", 0.3196, 0.6396, 0.3979], ["N", "2i", 0.0551, 0.1992, 0.03], ["N", "2i", 0.1577, 0.3503, 0.0129], ["N", "2i", 0.2425, 0.9667, 0.7564], ["N", "2i", 0.2539, 0.4926, 0.9902], ["N", "2i", 0.3639, 0.0603, 0.23], ["H", "2i", 0.0489, 0.2922, 0.5344], ["H", "2i", 0.1934, 0.4313, 0.44], ["H", "2i", 0.1919, 0.6939, 0.8193], ["H", "2i", 0.333, 0.2285, 0.6787], ["H", "2i", 0.4575, 0.3303, 0.1662]], "relaxed_in": "r²SCAN+rVV10", "starting_structure": "a measured one from the Crystallography Open Database"}, "ground_state": {"method": "r²SCAN+rVV10", "program": "our DFT code", "energy_above_hull_meV_per_atom": 248, "magnetic_order": "antiferromagnetic"}, "run_times": {"this_property": ["Our DFT code, r²SCAN+rVV10 single point with density of states (76 atoms, 36 k-points, 270-point k-mesh for the density of states, spin-polarised): 5.8 min on 16 vCPUs (AMD EPYC)."]}}